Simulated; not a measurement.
{"formula": "Sr3ZnSn2", "space_group": "Pnma", "property": "plasma frequency and Fermi velocity", "method": {"name": "r²SCAN", "program": "The DFT code and BoltzTraP2 26.3.1", "known_error": "In our tests on 28 metals, its plasma frequencies missed the measured ones by 13% in the median and were mostly too high, most of all in the magnets Fe and FeSn, at 1.7 and 2.6 times the measured."}, "notes": ["BoltzTraP2 interpolated the bands from 320 irreducible k-points. The sums over the Fermi surface are at 300 K, without spin–orbit coupling. The plasma frequency is Drude's, unscreened. All electrons are taken to have one mean free path λ, which isn't calculated. Correlations that make electrons heavier are left out."], "caution": "Some of these results are doubtful; see the notes after them.", "structure": {"cell": {"a": 13.075, "b": 4.738, "c": 13.133}, "sites": [["Sr", "4c", 0.0581, 0.25, 0.1205], ["Sr", "4c", 0.2062, 0.25, 0.8078], ["Sr", "4c", 0.3772, 0.25, 0.0593], ["Zn", "4c", 0.1299, 0.25, 0.3711], ["Sn", "4c", 0.3039, 0.25, 0.4899], ["Sn", "4c", 0.4701, 0.25, 0.8151]], "relaxed_in": "r²SCAN", "starting_structure": "a calculated one from the Alexandria database"}, "values": {"plasma_frequency_eV": 1.32, "rms_fermi_velocity_1e5_m_per_s": 2.43, "resistivity_times_mean_free_path_1e-16_ohm_m2": 84.3, "lowest_plasma_frequency_eV": 0.51, "highest_plasma_frequency_eV": 2.16, "resistivity_times_mean_free_path_along_best_axis_1e-16_ohm_m2": 36.2, "resistivity_times_mean_free_path_along_worst_axis_1e-16_ohm_m2": 266}, "ground_state": {"method": "r²SCAN", "program": "dft", "energy_above_hull_meV_per_atom": 34, "magnetic_order": "none"}, "notes_on_the_results": {"notes": ["The plasma frequency is 2.16 eV along b, 0.55 along a and 0.51 along c, with a root mean square of 1.32. On their own k-mesh, these sums have 0.38 states per eV and atom at the Fermi level.", "The resistivity times λ is 36.2 × 10⁻¹⁶ Ω m² along b, 239 along a and 266 along c, with a harmonic mean of 84.3.", "Its free electrons move almost only along one direction. Such a metal often opens a gap by a Peierls distortion, which needs a larger cell or less symmetry than the relaxation allows."]}, "run_times": {"this_property": ["r²SCAN single point with band energies, 7 runs (24 atoms, 81 k-points): from 23 s (bands at 24 k-points) to 2.0 min (bands at 320 k-points) on 16 vCPUs, summing to 6.6 min.", "BoltzTraP2, band interpolation and Boltzmann transport, 4 runs (24 atoms): from 2 s (9 bands, 24 irreducible k-points) to 2 s (11 bands, 320 irreducible k-points) on 4 vCPUs (Intel Xeon), summing to 8 s.", "Together these used 1.8 vCPU-hours."]}}